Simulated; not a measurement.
{"subject": "A step of wet etching: the Ge–Si bond of GeH₂(SiH₃)–SiH₃, attacked in water by OH⁻, with 1 further water molecule", "context": "The cluster is a free molecule that stands for one site of SiGe, with no lattice to hold it. The etchant is met in TMAH, KOH and ammonia baths. Clusters and etchants are crossed systematically, so this needn't be a workable etch, and one step's rate isn't a film's etch rate.", "cluster_smiles": "[SiH3][GeH2:1][SiH3:2]", "etchant_smiles": "[OH-:3]", "numbered_atoms": "1 is the centre, 2 leaves it, and 3 or an atom like it attacks. Protons on N, O, S and halogens are free to move, so the names are of the starting forms.", "total_charge": -1, "method": {"search": "A learned potential (OrbMol-v2), with a correction for the solvent that we fitted to DFT, searched at random for the complexes, intermediates and saddles, with protons passing directly or by way of the other molecules. It kept only paths on which the named etchant breaks the named bond, though a water may bind the centre too, and which leave the cluster's other bonds whole. So an attack by another of the molecules, on another bond or on a capping group may be faster. Most of that search ran on a quicker network that we taught to copy the potential, which then refined the lowest. All structures are closed shells, so no path by way of radicals, or of the solid's own electrons and holes, was searched.", "structures_and_vibrations": "B3LYP-D4 in PySCF, in a C-PCM continuum of water with SMD's radii (but at least 2 Å for metals), then converged the lowest candidates, followed each saddle downhill to both its ends by relaxations in short steps, and gave the vibrations, by differences of its forces. Its basis is def2-SVP on H to F, and def2-TZVP on heavier atoms without the main groups' f functions, with diffuse functions on N, chalcogens and halogens. Every structure, vibration and energy here is from DFT or beyond. ", "energies": "Final energies are single points by PySCF, in the def2-TZVPD basis with density fitting, in SMD's continuum of water at 25 °C, with SMD18's radii for Br and I and at least 2 Å for each metal. Elements past Kr have def2's scalar-relativistic core potentials, and there is no other relativity, no spin–orbit coupling and no counterpoise correction. The second continuum is C-PCM, with 1.2 times the van der Waals radii (1.32 Å for H, and at least 2.4 Å for metals) and no surface tensions. The values in a vacuum are on the same structures. There most ions with two or more negative charges don't bind their last electrons, which only the basis holds in. CCSD(T) is a composite estimate of its basis limit in a vacuum, with ωB97M-V's solvation energy added: Hartree–Fock in quadruple zeta, MP2's correlation extrapolated from triple and quadruple zeta (both by PySCF), and Psi4's DLPNO-CCSD(T) less its local MP2 in triple zeta, with its normal cut-offs, but for a tight one on pairs and looser ones on triples. The bases are jun-cc-pV(n+d)Z for H, B to F and Al to Cl, cc-pwCVnZ for the d block, and aug-cc-pwCVnZ less its highest diffuse shell for the heavier p block, with core potentials from Cu on. The d block's outer cores and the heavier p block's d shells are correlated, and other cores are frozen. On 14 small reactions of ours, the local approximation was 0.014 eV (0.6% of their mean size) from canonical CCSD(T) on average, and at most 0.04 eV (3%), and bound every complex a little too weakly.", "charges_and_bond_orders": "Charges, Wiberg's bond orders (both in intrinsic atomic orbitals) and frontier levels are ωB97M-V's in SMD. Atoms are numbered by their lines in that point's own structure, and angles are in degrees.", "free_energies": "A free energy adds to each method's energy the zero-point and thermal terms of a rigid rotor and harmonic oscillator, with Grimme's free-rotor entropy for soft modes, at 1 mol/L. Each state is the lowest arrangement that was found for it, with no symmetry number or entropy of conformers, so values are for one bond. Changes of conformer and of hydrogen bonds, the moves of protons away from an intermediate's centre or within the reactants' and products' complexes, and a metal's uptake of water are all taken to be fast.", "barriers_and_rates": "The barrier is the largest rise in free energy along the path, from the separate reactants, their complex, or any intermediate that is reached before that rise's top. B3LYP-D4, with estimated thermal terms, judges which minima off the path are so reached. But where such a minimum seemed deep enough to raise the barrier, and its way in lay within about 30 kJ/mol of that top, ωB97M-V at 25 °C settles it for all methods. Every method's barrier is along the path that is lowest by ωB97M-V, which needn't be its own lowest. Rates are Eyring's, with no tunnelling or recrossing. The continuum is that of pure water at 25 °C at every temperature, which is a rough stand-in for a hot or concentrated bath, and its own entropy is counted in the energy. Bringing molecules together costs a gas's entropy here, so a barrier from the separate reactants probably grows too fast with temperature, by roughly 15 kJ/mol in 100 K, and these rates give no reliable activation energy."}, "known_errors": "These calculations missed their check against measurements, in every method. On 31 measured rates of molecules in water, ωB97M-V's barriers are 13 kJ/mol (17%) off on average, which is over a hundredfold in rate. It orders 49 of 53 clearly different pairs of molecules' rates rightly, but its differences are about as far off as the measured ones are large. Against 19 etch rates of Si, Ge and their compounds, each taken as one site's barrier, it's 27 kJ/mol (30%) off, and orders only 16 of 21 clear pairs rightly, so it doesn't predict selectivities. Its 22 activation energies are 30 kJ/mol (51%) too low on average. No molecule tested an oxidation, fluoride's attack on Si, or any bond of Si or Ge but Si–O, and nothing tested HfO₂, ZrO₂, a low-k film or any III–V compound but AlN. For bonds of Ge, ωB97M-V rightly makes SiGe slower than Si in TMAH, but with a barrier 40 kJ/mol (46%) too high. That of Ge in H₂O₂ is 57 (83%) too high, which wrongly makes it slower than Si there, though it really etches far faster. The continuum alone hydrates a small ion too weakly, so with few waters the separate reactants lie too high, by tens of kJ/mol where there are none, and the levels above them are too low. The barrier can still be much higher, with so little water to carry a proton or hydrate the group that leaves. Water's own path also runs in such a bath, so a barrier above water's doesn't mean that this etchant slows the step. In our own tests, three new searches in place of the one, with an earlier and less thorough way of following them up, moved 102 barriers by 4 kJ/mol (6%) on average, 13 of them by over 10, and by at most 26. Converging and vibrating the structures again in a triple-zeta basis on every atom moved 21 smaller cases' barriers by 1.2 kJ/mol (1.4%) on average, and by at most 4. The forces leave out the grid's response. Adding it, on a finer grid, moved 34 structures' free energies by 0.3 kJ/mol on average (0.4% of a typical barrier), and by at most 3.", "separate_reactants": {"about": "The zero of every level is the cluster alone at 1 mol/L, and the etchant together with its waters at 1 mol/L, each in the continuum.", "cluster": {"centre": "Ge2", "centre's_charge": 0.05, "centre's_neighbours": [{"atoms": "Ge2–Si3", "group": "SiH₃, which leaves", "length_ang": 2.391, "bond_order": 1.0, "charge": 0.44}, {"atoms": "Ge2–Si1", "group": "SiH₃", "length_ang": 2.391, "bond_order": 1.0, "charge": 0.44, "angle_from_the_leaving_atom": 111}, {"atoms": "Ge2–H7", "group": "H", "length_ang": 1.545, "bond_order": 0.97, "charge": -0.07, "angle_from_the_leaving_atom": 109}, {"atoms": "Ge2–H8", "group": "H", "length_ang": 1.545, "bond_order": 0.97, "charge": -0.07, "angle_from_the_leaving_atom": 109}], "highest_filled_eV": -9.633, "lowest_empty_eV": 1.108}, "etchant_with_its_waters": {"molecules": "OH⁻ + H₂O", "highest_filled_eV": -9.357}}, "mechanism": "direct: no adduct of the new group was found to lie on the path", "lowest_path_found": [{"point": "the reactants' complex", "molecules": "GeSi₂H₈ + OH⁻ + H₂O", "free_energy_at_25_C_kJ_per_mol": {"ωB97M-V": 26.5, "PBE0-D3(BJ)": 27.3, "r²SCAN-D4": 25.3, "LC-ωPBE-D3(BJ)": 27.4, "CCSD(T)": 28.1, "ωB97M-V in C-PCM": 32.0}, "energy_without_thermal_terms_by_ωB97M-V_kJ_per_mol": -15.4, "centre": "Ge2", "centre's_charge": 0.05, "centre's_neighbours": [{"atoms": "Ge2–Si3", "group": "SiH₃, which leaves", "length_ang": 2.39, "bond_order": 1.0, "charge": 0.43}, {"atoms": "Ge2–Si1", "group": "SiH₃", "length_ang": 2.39, "bond_order": 1.0, "charge": 0.44, "angle_from_the_leaving_atom": 111}, {"atoms": "Ge2–H9", "group": "H", "length_ang": 1.543, "bond_order": 0.97, "charge": -0.07, "angle_from_the_leaving_atom": 111}, {"atoms": "Ge2–H10", "group": "H", "length_ang": 1.547, "bond_order": 0.96, "charge": -0.07, "angle_from_the_leaving_atom": 109}]}, {"point": "saddle 1", "what": "Between the two ends of its descents, Ge2–O4 forms and Ge2–Si3 breaks.", "unstable_mode_per_cm": "81i", "that_mode_mostly_changes": ["Ge2–Si3"], "free_energy_at_25_C_kJ_per_mol": {"ωB97M-V": 83.7, "PBE0-D3(BJ)": 82.5, "r²SCAN-D4": 83.3, "LC-ωPBE-D3(BJ)": 96.4, "CCSD(T)": 95.7, "ωB97M-V in C-PCM": 71.3}, "energy_without_thermal_terms_by_ωB97M-V_kJ_per_mol": 42.8, "centre": "Ge2", "centre's_charge": 0.47, "centre's_neighbours": [{"atoms": "Ge2–Si3", "group": "SiH₃, which leaves", "length_ang": 2.905, "bond_order": 0.48, "charge": -0.09}, {"atoms": "Ge2–Si1", "group": "SiH₃", "length_ang": 2.377, "bond_order": 0.98, "charge": 0.4, "angle_from_the_leaving_atom": 84}, {"atoms": "Ge2–O4", "group": "OH", "length_ang": 1.968, "bond_order": 0.49, "charge": -0.99, "hydrogen_bonds_accepted": 0, "angle_from_the_leaving_atom": 174}, {"atoms": "Ge2–H9", "group": "H", "length_ang": 1.546, "bond_order": 0.91, "charge": -0.11, "angle_from_the_leaving_atom": 79}, {"atoms": "Ge2–H10", "group": "H", "length_ang": 1.538, "bond_order": 0.93, "charge": -0.11, "angle_from_the_leaving_atom": 88}]}, {"point": "intermediate 1", "what": "an intermediate with the bond broken and a new group on the centre", "molecules": "GeSiH₆O + SiH₃⁻ + H₂O", "free_energy_at_25_C_kJ_per_mol": {"ωB97M-V": 75.8, "PBE0-D3(BJ)": 78.7, "r²SCAN-D4": 77.4, "LC-ωPBE-D3(BJ)": 91.5, "CCSD(T)": 83.6, "ωB97M-V in C-PCM": 58.1}, "energy_without_thermal_terms_by_ωB97M-V_kJ_per_mol": 34.9, "centre": "Ge2", "centre's_charge": 0.63, "centre's_neighbours": [{"atoms": "Ge2–Si3", "group": "SiH₃, which leaves", "length_ang": 4.077, "bond_order": 0.03, "charge": -0.29}, {"atoms": "Ge2–Si1", "group": "SiH₃", "length_ang": 2.394, "bond_order": 0.97, "charge": 0.4, "angle_from_the_leaving_atom": 68}, {"atoms": "Ge2–O4", "group": "OH", "length_ang": 1.835, "bond_order": 0.73, "charge": -0.87, "hydrogen_bonds_accepted": 1, "angle_from_the_leaving_atom": 53}, {"atoms": "Ge2–H9", "group": "H", "length_ang": 1.545, "bond_order": 0.93, "charge": -0.1, "angle_from_the_leaving_atom": 94}, {"atoms": "Ge2–H10", "group": "H", "length_ang": 1.54, "bond_order": 0.95, "charge": -0.09, "angle_from_the_leaving_atom": 151}]}, {"point": "saddle 2", "what": "Between the two ends of its descents, H14 moves from O4 to Si3.", "unstable_mode_per_cm": "1371i", "that_mode_mostly_changes": ["O4–H14", "Si3–H14"], "free_energy_at_25_C_kJ_per_mol": {"ωB97M-V": 96.7, "PBE0-D3(BJ)": 92.3, "r²SCAN-D4": 82.2, "LC-ωPBE-D3(BJ)": 105.6, "CCSD(T)": 101.8, "ωB97M-V in C-PCM": 80.3}, "energy_without_thermal_terms_by_ωB97M-V_kJ_per_mol": 66.4, "centre": "Ge2", "centre's_charge": 0.63, "centre's_neighbours": [{"atoms": "Ge2–Si3", "group": "SiH₃, which leaves", "length_ang": 4.098, "bond_order": 0, "charge": 0.06}, {"atoms": "Ge2–Si1", "group": "SiH₃", "length_ang": 2.401, "bond_order": 0.96, "charge": 0.37, "angle_from_the_leaving_atom": 67}, {"atoms": "Ge2–O4", "group": "OH", "length_ang": 1.794, "bond_order": 0.84, "charge": -0.97, "hydrogen_bonds_accepted": 1, "angle_from_the_leaving_atom": 45}, {"atoms": "Ge2–H9", "group": "H", "length_ang": 1.552, "bond_order": 0.92, "charge": -0.13, "angle_from_the_leaving_atom": 117}, {"atoms": "Ge2–H10", "group": "H", "length_ang": 1.551, "bond_order": 0.93, "charge": -0.12, "angle_from_the_leaving_atom": 133}], "other_changing_bonds": [{"atoms": "Si3–H14", "length_ang": 1.79, "bond_order": 0.61}, {"atoms": "O4–H14", "length_ang": 1.298, "bond_order": 0.34}]}, {"point": "the products' complex", "molecules": "GeSiH₅O⁻ + SiH₄ + H₂O", "free_energy_at_25_C_kJ_per_mol": {"ωB97M-V": 23.2, "PBE0-D3(BJ)": 35.5, "r²SCAN-D4": 23.2, "LC-ωPBE-D3(BJ)": 31.8, "CCSD(T)": 25.5, "ωB97M-V in C-PCM": 21.0}, "energy_without_thermal_terms_by_ωB97M-V_kJ_per_mol": -14.4, "centre": "Ge2", "centre's_charge": 0.65, "centre's_neighbours": [{"atoms": "Ge2–Si3", "group": "SiH₄, which leaves", "length_ang": 4.235, "bond_order": 0, "charge": 0.57}, {"atoms": "Ge2–Si1", "group": "SiH₃", "length_ang": 2.409, "bond_order": 0.94, "charge": 0.34}, {"atoms": "Ge2–O4", "group": "O", "length_ang": 1.764, "bond_order": 0.95, "charge": -1.12, "hydrogen_bonds_accepted": 1}, {"atoms": "Ge2–H9", "group": "H", "length_ang": 1.56, "bond_order": 0.89, "charge": -0.15}, {"atoms": "Ge2–H10", "group": "H", "length_ang": 1.562, "bond_order": 0.9, "charge": -0.15}]}], "barrier": {"at_25_C_kJ_per_mol": {"ωB97M-V": 96.7, "PBE0-D3(BJ)": 92.3, "r²SCAN-D4": 83.3, "LC-ωPBE-D3(BJ)": 105.6, "CCSD(T)": 101.8, "ωB97M-V in C-PCM": 80.3}, "range_over_the_methods_kJ_per_mol": 25.3, "that_range_as_percent_of_ωB97M-V's_barrier": 26, "by_ωB97M-V_it_runs": "from the separate reactants to saddle 2", "its_parts_by_ωB97M-V_kJ_per_mol": {"energy_in_a_vacuum": -55.5, "the_continuum": 121.9, "zero_point_energy": -7.6, "thermal_enthalpy": 1.6, "minus_T_times_entropy": 36.2}, "the_same_rise_by_the_structures'_B3LYP-D4_kJ_per_mol": 97.1}, "rates": [{"celsius": 25, "barrier_by_ωB97M-V_kJ_per_mol": 96.7, "log10_of_the_rate_per_second_with_1_mol_per_L_of_etchant": {"ωB97M-V": -4.2, "PBE0-D3(BJ)": -3.4, "r²SCAN-D4": -1.8, "LC-ωPBE-D3(BJ)": -5.7, "CCSD(T)": -5.0, "ωB97M-V in C-PCM": -1.3}, "log10_of_the_dilute_rate_constant_from_the_separate_reactants_by_ωB97M-V_L_per_mol_s": -4.2}, {"celsius": 80, "barrier_by_ωB97M-V_kJ_per_mol": 104.1, "log10_of_the_rate_per_second_with_1_mol_per_L_of_etchant": {"ωB97M-V": -2.5, "PBE0-D3(BJ)": -1.9, "r²SCAN-D4": -0.4, "LC-ωPBE-D3(BJ)": -3.8, "CCSD(T)": -3.3, "ωB97M-V in C-PCM": -0.1}}], "net_reaction": {"about": "That bond's reaction with the neutral reagent, between separate molecules in the continuum with no explicit water, each at 1 mol/L but for water, which is pure. Against eight measured equilibria, ωB97M-V's net reactions are 28 kJ/mol (109%) too favourable for the four in which HF replaces a borate's OH, and 6 (47%) off on average for the rest.", "smiles": "O + [SiH3][GeH2][SiH3] >> [OH][GeH2][SiH3] + [SiH4]", "free_energy_at_25_C_kJ_per_mol": {"ωB97M-V": -3.8, "PBE0-D3(BJ)": 12.1, "r²SCAN-D4": 2.0, "LC-ωPBE-D3(BJ)": 5.4, "CCSD(T)": 4.0, "ωB97M-V in C-PCM": -3.7}, "energy_without_thermal_terms_by_ωB97M-V_kJ_per_mol": 14.4}, "starts_in_the_search": 8568, "series": ["Ge–SiH₃, with H or SiH₃ on the centre, in which what changes is the number of SiH₃ groups on the centre", "Ge(SiH₃)–SiH₃, with H or OH on the centre, in which what changes is the number of OH groups on the centre", "Ge(SiH₃)–SiH₃, with H or F on the centre, in which what changes is the number of F groups on the centre", "MH₂ with two M′H₃ groups, one of which leaves, in which what changes is the elements M and M′", "GeH₂(SiH₃)–SiH₃ with each etchant"], "structures_ang": {"the separate cluster": ["Si -1.481 -1.152 -0.720", "Ge -0.502 0.791 0.270", "Si 1.864 0.550 0.514", "H -1.223 -2.344 0.131", "H -2.951 -0.991 -0.875", "H -0.888 -1.396 -2.061", "H -0.806 2.025 -0.609", "H -1.141 1.042 1.655", "H 2.465 1.764 1.126", "H 2.170 -0.618 1.382", "H 2.494 0.328 -0.813"], "the reactants' complex": ["Si 0.300 1.977 -1.520", "Ge 0.328 -0.400 -1.275", "Si 1.587 -1.048 0.650", "O -1.955 0.793 1.708", "O -1.931 -1.745 1.665", "H -0.649 2.398 -2.585", "H 1.658 2.460 -1.886", "H -0.099 2.628 -0.246", "H -1.115 -0.940 -1.194", "H 0.978 -1.023 -2.533", "H 3.027 -0.765 0.409", "H 1.438 -2.499 0.935", "H 1.156 -0.277 1.843", "H -1.052 1.131 1.618", "H -1.756 -1.992 0.746", "H -1.914 -0.697 1.665"], "saddle 1": ["Si -1.069 -1.581 0.129", "Ge 0.327 0.003 1.222", "Si -0.643 1.808 -0.836", "O 0.999 -1.068 2.730", "O 1.996 -0.185 -2.188", "H -2.449 -1.040 0.015", "H -0.558 -1.853 -1.240", "H -1.162 -2.892 0.840", "H -0.334 1.111 2.073", "H 1.757 0.273 0.726", "H -0.101 3.203 -0.585", "H -0.624 1.800 -2.358", "H -2.120 2.052 -0.600", "H 0.262 -1.379 3.277", "H 1.215 0.238 -1.782", "H 2.507 -0.491 -1.423"], "intermediate 1": ["Si -1.087 -0.597 -1.556", "Ge 1.292 -0.495 -1.311", "Si -0.582 -0.793 2.297", "O 1.693 0.429 0.222", "O 0.833 3.017 -0.088", "H -1.427 -0.834 -2.987", "H -1.668 -1.698 -0.749", "H -1.686 0.695 -1.138", "H 1.956 -1.886 -1.210", "H 1.987 0.335 -2.406", "H -0.836 -2.299 2.294", "H -0.547 -0.615 3.815", "H -2.032 -0.362 2.094", "H 1.068 0.094 0.944", "H -0.116 2.922 -0.259", "H 1.152 2.088 0.037"], "saddle 2": ["Si 1.419 -1.554 -0.721", "Ge -0.637 -1.697 0.511", "Si -0.159 1.908 -1.378", "O -1.449 -0.099 0.583", "O -1.044 1.204 2.857", "H 1.201 -1.131 -2.129", "H 2.360 -0.596 -0.082", "H 2.075 -2.892 -0.743", "H -1.593 -2.728 -0.145", "H -0.350 -2.169 1.960", "H -0.332 1.619 -2.851", "H -0.656 3.332 -1.281", "H 1.337 2.095 -1.275", "H -0.906 0.737 -0.248", "H -0.082 1.276 2.943", "H -1.183 0.695 2.000"], "the products' complex": ["Si 0.405 -0.023 -2.158", "Ge -1.483 -0.893 -0.939", "Si 0.053 1.747 1.994", "O -0.971 -1.762 0.508", "O 1.574 -2.009 0.739", "H 1.233 -1.125 -2.723", "H 1.288 0.805 -1.293", "H -0.036 0.831 -3.298", "H -2.440 0.285 -0.578", "H -2.294 -1.825 -1.896", "H -0.542 2.081 0.678", "H 1.277 0.935 1.793", "H -0.926 0.983 2.804", "H 1.898 -1.140 1.018", "H 0.408 3.001 2.706", "H 0.555 -1.891 0.644"]}, "run_times": ["search by a learned potential (OrbMol-v2) plus a model of solvation, 2 runs (11 to 16 atoms): 19 to 1,360 s each on 16 vCPUs (AMD EPYC).", "convergence of saddles, with the descents to their ends, by B3LYP-D4 in C-PCM water, in PySCF, 2 runs (16 atoms): 350 to 463 s each on 4 vCPUs (AMD EPYC).", "relaxation of the lowest candidates by B3LYP-D4 in C-PCM water, in PySCF, 8 runs (3 to 16 atoms): 15 to 259 s each on 4 vCPUs (AMD EPYC, Intel Xeon).", "vibrations by B3LYP-D4 in C-PCM water, in PySCF, 5 runs (16 atoms): 142 to 219 s each on 16 vCPUs (AMD EPYC, Intel Xeon).", "vibrations by B3LYP-D4 in C-PCM water, in PySCF, 5 runs (3 to 11 atoms): 7 to 152 s each on 4 vCPUs (AMD EPYC).", "search by a learned potential (OrbMol-v2) plus a model of solvation, 4 runs (3 to 9 atoms): 10 to 234 s each on 4 vCPUs (AMD EPYC).", "def2-TZVPD single points in PySCF, in four functionals in SMD water, and in ωB97M-V also in C-PCM and a vacuum, 10 runs (3 to 16 atoms): 18 to 270 s each on 4 vCPUs (AMD EPYC, Intel Xeon)."]}